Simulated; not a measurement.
{"material": "amorphous Ge₉Se₉₁", "family": "infrared chalcogenide glasses", "design": {"base": "Se", "second": "Ge", "second_percent": 9, "third": null, "third_percent": 0, "fourth": null, "fourth_percent": 0}, "nominal_atomic_percent": {"Ge": 9.0, "Se": 91.0}, "method": "One cell of this glass, which learned potentials quenched from the melt and DFT then relaxed. One cell's values scatter about the glass's. The melts were cooled under a load, which was chosen to bring six trial glasses near their measured densities. So fast a quench leaves more disorder than a real glass has, and the composition may really crystallise or unmix. VASP then calculated the cells in r²SCAN+rVV10 at one k-point, without spin. A cell counts as relaxed if no force is over 0.15 eV/Å. A learned potential proposes how the ions follow a strain or a field, and directions in which it slides are pinned. That can leave one cell's modulus a fifth too high. The moduli are Voigt's averages, an upper bound. Neighbours are counted within 0.4 Å of the sum of their covalent radii but not across four-membered rings, and their means are over the atoms. The mean bond length averages each kind of bond's median. The formation energy is from the elements' crystals and molecules, whose runs had their own cutoff and k-meshes, with no correction. The electrons' responses are plain r²SCAN's. The spectrum is of independent electrons on a finer mesh, with the empty bands raised by HSE06's shift. Tauc's line is fitted where α is 100,000 to 400,000 per cm. The index is at 1550 nm, from that spectrum alone. The index leaves out the defects' absorption, below the Tauc gap or under 0.25 eV in r²SCAN. A nearly gapless cell's index can be a fifth from the others'.", "check_against_measurements": {"summary": "Against measurements on chalcogenide films and glasses, this method's mean error, and its root-mean-square error in a change, were: density 3% low and 4% (32 cases, and 1 with no value); Young's modulus 14% low and 20% (32 cases); index 7% high and 11% (18 cases); dielectric constant κ 4% high and 24% (8 cases, and 2 with no value); Tauc gap 22% low and 29% (27 cases). Over amorphous materials of all sorts, they were 1% high and 2% for 50 bond lengths, and 1% high and 13% for 53 coordination numbers. Between like materials the Tauc gap did no better than predicting no change. There were too few cases to judge dielectric constant κ. No formation energy or thermal conductivity was compared.", "properties": {"density": {"bar": "met", "least_change_taken_as_resolved": "10%"}, "Young's modulus": {"bar": "missed, with an error in a change of 20%, against a bar of 13% and 44% for predicting no change", "least_change_taken_as_resolved": "22%"}, "refractive index": {"bar": "missed, with an error in a change of 11%, against a bar of 3.5% and 22% for predicting no change", "least_change_taken_as_resolved": "13%"}, "mean bond length": {"bar": "missed, with an error in a change of 2.7% among films, against a bar of 2% and 22% for predicting no change", "least_change_taken_as_resolved": "4%"}, "mean coordination number": {"bar": "missed, with an error in a change of 13% (15% among films), against a bar of 10% and 69% for predicting no change", "least_change_taken_as_resolved": "17%"}}, "failed": {"Tauc gap, between like materials": "an error in a change of 29%, against a bar of 9% and 24% for predicting no change"}}, "atoms_in_the_cell": {"Ge": 9, "Se": 91}, "density_g_per_cm3": 4.071, "youngs_modulus_gpa": 11.538, "mean_coordination": 2.18, "mean_bond_length_angstrom": 2.366, "formation_energy_ev_per_atom": 0.004, "bulk_modulus_gpa": 9.324, "shear_modulus_gpa": 4.459, "failures": [], "structure_from_the_learned_potential": {"cubic_cell_side_angstrom": 14.6, "positions_angstrom": {"Ge": [[10.082, 3.097, 9.105], [3.113, 6.93, 5.525], [11.219, 8.479, 3.261], [5.737, 1.968, 4.326], [14.416, 7.755, 4.603], [3.346, 3.502, 6.269], [5.488, 9.233, 4.338], [11.76, 2.225, 12.012], [8.025, 7.165, 4.32]], "Se": [[2.929, 0.222, 11.576], [9.744, 4.513, 7.246], [10.453, 11.71, 9.707], [7.935, 6.214, 10.799], [11.479, 4.178, 10.693], [11.703, 9.124, 14.322], [8.644, 3.851, 3.03], [4.253, 11.106, 3.6], [1.304, 11.934, 14.552], [9.287, 0.971, 5.446], [1.9, 2.903, 10.221], [7.904, 2.645, 9.972], [13.208, 9.92, 11.279], [10.499, 5.574, 14.166], [4.635, 0.822, 0.145], [5.221, 14.257, 4.479], [2.924, 5.885, 11.249], [2.504, 3.676, 13.919], [6.398, 7.773, 0.533], [5.003, 11.133, 14.471], [5.407, 6.299, 13.591], [6.795, 9.729, 13.911], [7.589, 9.264, 3.29], [9.564, 9.998, 8.384], [11.856, 4.001, 6.295], [12.839, 7.604, 6.402], [8.375, 12.059, 5.571], [8.408, 1.526, 13.486], [10.963, 0.314, 10.782], [7.043, 4.679, 9.215], [1.572, 5.123, 0.863], [12.178, 4.381, 2.17], [4.43, 7.244, 3.566], [13.456, 12.386, 7.805], [9.354, 13.738, 6.922], [7.729, 12.604, 12.064], [4.605, 1.92, 7.514], [5.61, 12.066, 1.923], [1.003, 3.304, 6.643], [10.018, 14.307, 2.042], [11.032, 0.924, 3.875], [6.783, 5.398, 3.348], [2.385, 8.945, 6.586], [6.616, 2.582, 6.483], [7.332, 5.194, 12.793], [0.736, 11.125, 8.429], [10.222, 11.791, 4.17], [1.223, 5.853, 4.567], [7.194, 2.109, 2.44], [13.833, 0.598, 5.678], [2.701, 12.505, 11.231], [0.205, 8.592, 12.345], [14.025, 1.906, 12.629], [12.924, 8.791, 9.232], [11.275, 1.105, 8.586], [10.223, 6.452, 4.04], [14.012, 12.377, 13.24], [8.135, 13.838, 14.02], [13.984, 12.902, 5.564], [12.747, 14.046, 14.241], [1.136, 9.732, 4.764], [10.709, 7.517, 12.921], [5.822, 8.967, 6.704], [2.295, 7.221, 14.43], [0.33, 10.187, 1.287], [4.094, 5.589, 7.178], [1.92, 13.578, 2.842], [2.356, 9.369, 11.74], [10.696, 8.133, 9.325], [0.871, 5.038, 10.446], [3.801, 3.309, 3.952], [2.898, 14.337, 4.832], [9.658, 11.266, 11.849], [7.742, 7.586, 6.674], [3.139, 7.875, 10.069], [10.559, 2.205, 14.089], [10.117, 9.481, 1.389], [11.435, 9.993, 5.074], [0.893, 1.079, 7.364], [1.458, 0.82, 1.428], [14.021, 3.359, 3.07], [5.098, 0.368, 12.473], [13.824, 1.342, 1.771], [4.673, 3.152, 0.174], [0.042, 1.519, 10.322], [13.37, 7.794, 2.492], [2.678, 12.345, 8.869], [13.251, 5.523, 7.376], [12.775, 4.995, 14.514], [11.523, 12.731, 1.307], [2.168, 8.749, 1.575]]}}, "structure_relaxed_by_dft": {"cubic_cell_side_angstrom": 14.733, "positions_angstrom": {"Ge": [[10.235, 3.165, 9.153], [3.148, 7.035, 5.41], [11.281, 8.493, 3.266], [5.734, 2.041, 4.228], [14.519, 7.845, 4.606], [3.409, 3.592, 6.244], [5.545, 9.319, 4.257], [11.827, 2.292, 12.106], [8.116, 7.25, 4.36]], "Se": [[2.876, 0.207, 11.847], [9.88, 4.608, 7.303], [10.707, 11.856, 9.916], [8.097, 6.223, 11.022], [11.66, 4.237, 10.758], [11.834, 9.277, 14.511], [8.692, 3.891, 3.164], [4.273, 11.184, 3.515], [1.25, 12.027, 14.608], [9.457, 1.066, 5.465], [1.912, 2.928, 10.44], [8.072, 2.701, 10.049], [13.257, 9.971, 11.411], [10.698, 5.679, 14.355], [4.56, 0.748, 0.333], [5.21, 14.455, 4.356], [2.997, 6.047, 11.244], [2.426, 3.645, 14.113], [6.511, 7.738, 0.572], [5.046, 11.059, 14.53], [5.527, 6.243, 13.782], [6.912, 9.708, 14.091], [7.681, 9.345, 3.278], [9.743, 10.22, 8.553], [11.978, 4.069, 6.327], [13.009, 7.686, 6.46], [8.496, 12.275, 5.41], [8.488, 1.557, 13.575], [10.858, 0.449, 10.892], [7.207, 4.759, 9.349], [1.532, 5.087, 0.964], [12.39, 4.411, 2.324], [4.469, 7.342, 3.443], [13.603, 12.395, 7.801], [9.393, 13.904, 6.869], [7.987, 12.659, 12.342], [4.732, 2.035, 7.457], [5.566, 12.149, 1.787], [1.108, 3.384, 6.825], [10.218, 14.537, 2.121], [11.269, 0.908, 3.997], [6.85, 5.489, 3.387], [2.49, 9.073, 6.473], [6.692, 2.709, 6.33], [7.478, 5.167, 12.987], [0.781, 11.203, 8.478], [10.473, 11.912, 4.216], [1.217, 5.957, 4.531], [7.225, 2.228, 2.369], [14.064, 0.624, 5.829], [2.411, 12.664, 11.445], [0.061, 8.599, 12.557], [14.066, 1.831, 12.749], [13.036, 8.837, 9.345], [11.39, 1.13, 8.695], [10.318, 6.472, 4.153], [14.019, 12.433, 13.372], [8.239, 14.03, 14.218], [14.271, 13.073, 5.632], [12.771, 14.087, 14.394], [1.092, 9.833, 4.734], [11.045, 7.544, 13.054], [5.803, 9.032, 6.634], [2.229, 7.128, 14.553], [0.342, 10.252, 1.213], [4.162, 5.71, 7.063], [1.907, 13.692, 2.783], [2.16, 9.438, 11.946], [10.793, 8.245, 9.356], [0.887, 5.082, 10.8], [3.763, 3.349, 3.898], [2.896, 14.48, 4.758], [9.988, 11.43, 12.115], [7.837, 7.783, 6.674], [2.833, 8.063, 10.114], [10.634, 2.286, 14.186], [10.148, 9.424, 1.371], [11.371, 9.95, 5.154], [1.039, 1.134, 7.469], [1.415, 0.805, 1.374], [14.205, 3.293, 3.165], [5.026, 0.158, 12.837], [13.928, 1.303, 1.833], [4.612, 3.098, 0.215], [0.049, 1.561, 10.453], [13.448, 7.891, 2.486], [2.623, 12.481, 9.077], [13.396, 5.581, 7.405], [12.955, 4.99, 0.036], [11.556, 12.816, 1.359], [2.16, 8.794, 1.49]]}}, "run_times": ["melt and quench on a learned NEP in LAMMPS, and an anneal on PET-MAD-S 1.6, 6 runs (100 atoms): 666 to 1,115 s each on 4 vCPUs (AMD EPYC, Intel Xeon).", "r²SCAN+rVV10 relaxation in VASP, 6 runs (100 atoms): 445 to 2,414 s each on 16 vCPUs (AMD EPYC, Intel Xeon).", "r²SCAN response to a field in VASP, 4 runs (100 atoms): 1,702 to 2,681 s each on 16 vCPUs (AMD EPYC).", "r²SCAN+rVV10 force constants in VASP, 4 runs (100 atoms): 640 to 762 s each on 16 vCPUs (AMD EPYC).", "r²SCAN+rVV10 elastic constants in VASP, 6 runs (100 atoms): 653 to 1,167 s each on 16 vCPUs (AMD EPYC, Intel Xeon).", "HSE06 levels in VASP, 4 runs (100 atoms): 159 to 277 s each on 16 vCPUs (AMD EPYC).", "r²SCAN optical spectrum in VASP, 4 runs (100 atoms): 412 to 690 s each on 16 vCPUs (AMD EPYC, Intel Xeon)."]}